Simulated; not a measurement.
{"formula": "Rb3Sc2Cl9", "space_group": "R-3c", "property": "lattice thermal conductivity", "of": {"temperature_K": 600}, "method": {"name": "the phonons' Boltzmann equation with three-phonon, four-phonon and isotope scattering, and wave-like tunnelling between branches, on forces from r²SCAN+rVV10", "program": "The DFT code, phono3py 4.13 and FourPhonon 1.3, with our own scripts for the force constants", "known_error": "In our tests near 300 K, some in PBEsol, crystals that were too anharmonic for this method or had imaginary modes came out at 0.3 to 4 times the measured value."}, "notes": ["The crystal is taken as perfectly ordered, and any mixing of its elements on one kind of site, as in a solid solution, would usually lower the conductivity, and greatly if their masses differ widely.", "An element's sites are numbered in the order in which the structure lists them.", "Wavevectors q are in the reciprocal axes of the conventional cell.", "The remaining notes are on the crystal's structure and ground state.", "The gap of a halide in r²SCAN+rVV10 is typically 25 to 35% too narrow, by our tests."], "caution": "Some of these results are doubtful; see the notes after them.", "values": {"conductivity_W_per_m_K": null}, "structure": {"cell": {"a": 12.278, "c": 17.531}, "sites": [["Rb", "18e", 0.3388, 0, 0.25], ["Sc", "12c", 0, 0, 0.1509], ["Cl", "18e", 0.8431, 0, 0.25], ["Cl", "36f", 0.005, 0.1746, 0.4131]], "relaxed_in": "r²SCAN+rVV10", "starting_structure": "a calculated one from the Materials Cloud three-dimensional crystals database, as copied in the data set Massive Atomic Diversity"}, "ground_state": {"method": "r²SCAN+rVV10", "program": "dft", "energy_above_hull_meV_per_atom": 0, "magnetic_order": "none"}, "notes_on_the_results": {"notes": ["The conductivity isn't settled, since in displacements as large as thermal motion's at 600 K the cubic forces are 31.5% of the harmonic ones, and we trust force constants of the lattice at rest only up to 30%. The fitted force constants give no imaginary phonon.", "Its phonons' widths are on average 19.1% of their frequencies, counting none as over 100%, where we trust this perturbation theory only up to 8%. Without four-phonon scattering, whose calculated rates are unsure once they are so high, the mean width would be 9.8%. The solution itself came to 0.34 W/(m K), as a mean over directions. That and the figures below may be far off, and count as no values. In our tests, crystals that were too anharmonic mostly came out at 0.4 to 0.9 times their measured conductivities, but CuI at 4 times. The force constants were fitted to the forces in 50 randomly displaced supercells, with Born charges found by perturbation theory with r²SCAN.", "By direction, the solution came to 0.31 W/(m K) in the plane of a and b, and 0.40 along c.", "The heat capacity is 1.50 MJ/(m³ K). In displacements as large as classical thermal motion's, the cubic forces are 32% of the harmonic ones. The strongest bonds set that figure, which says little of a loosely held atom. Over all the modes, most of which carry little heat, the phonons' widths are on average 19.1% of their frequencies, and would be 9.8% without four-phonon scattering. Four-phonon collisions make 35% of the scattering of those that carry the heat.", "Half of the heat is carried by phonons below 33 cm⁻¹, and nine tenths below 326, in a spectrum that reaches 392 and whose widest gap runs from 275 to 305. Half is carried by free paths of over 1.5 nm, in modes that hold 1.4% of the heat capacity. Half is carried by phonons that are faster than 1.8 km/s, and half by those that live longer than 0.84 ps. These medians follow whichever modes still carry the heat, so more scattering can raise them.", "By frequency, in steps of 50 cm⁻¹ from zero, the shares of the heat are 68, 8, 9, 1, 1, 2, 5 and 7%. By branch, counted from the lowest at each wavevector, the first 6 carry 15, 22, 24, 3, 1 and 1%, and the other 78 together 33%.", "These are the 8 modes with the largest shares of the heat on this mesh of 225 wavevectors, each with its number of equivalent wavevectors, its frequency, speed and lifetime, and their joint share: branch 3 at q = (1/5, 0, 0), ×6, 23 cm⁻¹, 3.5 km/s, 3.8 ps, 9.5%; branch 2 at q = (1/5, 0, 0), ×6, 13 cm⁻¹, 2.1 km/s, 5.5 ps, 4.8%; branch 3 at q = (1/5, 0, 1/3), ×6, 27 cm⁻¹, 2.9 km/s, 1.6 ps, 2.3%; branch 3 at q = (0, 1/5, 1/3), ×6, 27 cm⁻¹, 2.9 km/s, 1.5 ps, 2.2%; branch 3 at q = (1/5, 1/5, 0), ×6, 39 cm⁻¹, 3.2 km/s, 1.4 ps, 2.2%; branch 2 at q = (0, 1/5, 1/3), ×6, 19 cm⁻¹, 2.0 km/s, 3.0 ps, 2.1%; branch 2 at q = (1/5, 0, 1/3), ×6, 19 cm⁻¹, 2.0 km/s, 2.8 ps, 2.0%; branch 1 at q = (0, 1/5, 1/3), ×6, 16 cm⁻¹, 1.9 km/s, 2.7 ps, 1.8%. The modes nearest Γ also stand for the longer waves that the mesh misses, so their shares, and those of the lowest frequencies, depend on the mesh. The four-phonon rates are sampled at random, so the lifetime and share of a mode that is scattered mostly that way can be far off.", "It would be 24% higher without four-phonon scattering, the same with one isotope of each element, and the same by relaxation times. Tunnelling between modes gives 63% of it, or 0.22 W/(m K), which is left out of the shares of the heat above. Our own correction for the longest sound waves, which phono3py's mesh samples poorly, gives 5% of the conductivity. In grains of 100 nm, whose walls scatter every phonon, it is 0.34 W/(m K), or 100% as much. That includes 0.22 W/(m K) of tunnelling, which was calculated again with the walls' scattering added to the modes' widths. Of the heat in those grains, tunnelling aside, half is carried below 33 cm⁻¹ and nine tenths below 329, and the lowest three branches carry 60%. With tunnelling, the conductivity within such a grain is 0.31 W/(m K) along a, 0.31 along b and 0.40 along c. Tunnelling isn't calculated again for the mean values without four-phonon scattering and with one isotope of each element, but is held at 0.22 W/(m K).", "By the fitted force constants, the lowest optical mode at Γ is 33 cm⁻¹, moving the atoms mostly perpendicular to c, with 99% of its kinetic energy on Cl (63% on Cl2 and 36% on Cl1); and the lowest mode of the waves that double the cell, at q = (0, 1/2, 1), is 25 cm⁻¹, moving the atoms mostly along c, with 69% of its kinetic energy on Cl (45% on Cl2 and 24% on Cl1), 20% on Sc and 11% on Rb. Under 40 cm⁻¹ the fit can be off by tens of cm⁻¹, and can hide a weak instability. A mode can be low because its atoms are heavy, so these shares needn't show which atom is held most loosely.", "At 600 K its phonons are strongly damped. Heat then also shifts their frequencies, which is left out, and can change the value by a third or more.", "A separate calculation of its harmonic spectrum, by frozen waves, found no imaginary mode at its own wavevectors."]}, "run_times": {"this_property": ["Drawing of randomly displaced supercells: 3 s on 4 vCPUs (AMD EPYC).", "r²SCAN+rVV10 single point, 54 runs: from 10 s (112 atoms, 1 k-point) to 55 s (140 atoms, 4 k-points) on 16 vCPUs, summing to 18 min.", "r²SCAN DFPT permittivity and Born charges with their ground state (28 atoms, 3×3×3 k-mesh, further k-points of its own for the field's response): 29 s on 16 vCPUs (AMD EPYC).", "phono3py and FourPhonon, phonon Boltzmann transport with three-phonon scattering and randomly sampled four-phonon processes, after a fit of force constants to given forces (28 atoms, 225 three-phonon q-points): 4.1 min on 16 vCPUs (AMD EPYC).", "Together these used 6.1 vCPU-hours."]}}